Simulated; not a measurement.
{"formula": "Cu2HgSiTe3Se", "space_group": "Cm", "property": "surface energy and band edges", "of": {"face": "(1 1 -1)", "terminations": ["half a plane of Hg, with Se at 0.75 Å beneath it as cut", "half a plane of Hg, with Te at 0.72 Å beneath it as cut"]}, "method": {"name": "r²SCAN+rVV10 on a slab, with HSE06 for the band edges that are marked so", "program": "dft", "known_error": "In our tests on ten faces, ionisation energies were on average 0.4 eV off in HSE06 and 0.8 in r²SCAN, and up to 1.1 and 1.7 too low (MgO), and seven faces' affinities 0.3 and 0.4 eV off on average, and up to 0.9 and 1.2; the surface energy is untested."}, "notes": ["The cut leaves half of one plane on each side, and a face that ends in a whole plane can have very different values.", "The cut breaks 3.8 Hg–Te (2.80 to 2.83 Å), 2.5 Cu–Se (2.41 Å), 2.5 Cu–Te (2.56 Å) and 1.3 Hg–Se (2.77 Å) bonds per nm², for the two new faces together.", "The slab's two sides differ, so its energy and stress are their means, and any pair of numbers is in the order of the terminations.", "The slab is bare and stoichiometric. A learned potential (PET-OMat) chose its cut and starting positions, from which r²SCAN+rVV10 relaxed it, with its middle held. A reconstruction may have been missed.", "The remaining notes are on the crystal's structure and ground state.", "r²SCAN+rVV10 puts Cu's and Ag's filled d levels too high, so such a compound's gap is typically 0.6 to 1.1 eV too narrow, and can close.", "With spin–orbit coupling a gap in r²SCAN+rVV10 is usually too narrow, so it needn't be nearer the real one than the gap without."], "caution": "Some of these results are doubtful; see the notes after them.", "values": {"mean_surface_energy_J_per_m2": 0.48, "ionisation_energy_eV": [4.63, 4.45], "electron_affinity_eV": [4.49, 4.3], "ionisation_energy_hse06_eV": [4.99, 4.81], "electron_affinity_hse06_eV": [4.28, 4.1], "mean_tensile_surface_stress_averaged_over_directions_N_per_m": -0.2, "outer_atoms_move_out_from_slab_middle_A": [{"Hg": -1.14}, {"Hg": -1.08}]}, "structure": {"cell": {"a": 8.51, "b": 8.543, "c": 7.121, "beta": 126.05}, "sites": [["Cu", "4b", 0, 0.2365, 0], ["Hg", "2a", 0.5011, 0, 0.4891], ["Si", "2a", 0.0069, 0, 0.4757], ["Te", "2a", 0.6368, 0, 0.2091], ["Te", "4b", 0.1328, 0.2275, 0.7585], ["Se", "2a", 0.0989, 0, 0.2275]], "relaxed_in": "r²SCAN+rVV10", "starting_structure": "a calculated one from the Open Quantum Materials Database", "slab": {"atoms": 64, "thickness_A": 21.3, "surface_cell": {"a": 7.17, "b": 11.18, "gamma": 101.1}}}, "ground_state": {"method": "r²SCAN+rVV10", "program": "dft", "energy_above_hull_meV_per_atom": 23, "magnetic_order": "none"}, "notes_on_the_results": {"notes": ["Relaxing moves Hg atoms by up to 1.3 Å, so the values are of a face that has rearranged, and may no longer end as it was cut.", "The values leave out spin–orbit coupling, which takes the crystal's gap from 0.14 to 0.00 eV, and can move both band edges. If it inverts the bands, the real face may have states that cross the gap.", "Another cut of this face, which the learned potential puts about as low or lower, wasn't calculated to the end or failed a check."]}, "run_times": {"this_property": ["The learned potential PET-OMat, first guess at the structure, which DFT may not use (8 atoms): 10 s on 4 vCPUs (AMD EPYC).", "The learned potential PET-OMat, screening and relaxations of candidate slabs, 4 runs (at most 128 atoms): from 47 s (1 face) to 5.2 min (13 faces) on 16 vCPUs, summing to 8.7 min.", "r²SCAN+rVV10 single point, 21 runs: from 26 s (32 atoms, 20 k-points, cell with vacuum) to 3.0 min (64 atoms, 12 k-points, cell with vacuum) on 16 vCPUs, summing to 25 min.", "r²SCAN+rVV10 single point, 4 runs: from 29 s (24 atoms, 9 k-points, cell with vacuum) to 4.6 min (8 atoms, 936 k-points) on 4 vCPUs, summing to 6.9 min.", "r²SCAN+rVV10 single point, 4 runs: from 23 s (8 atoms, 128 k-points) to 1.7 min (24 atoms, 16 k-points, cell with vacuum) on 4 vCPUs, summing to 3.5 min.", "r²SCAN+rVV10 single point, 2 runs: 4 s (16 atoms, 84 k-points) and 5 s (48 atoms, 12 k-points, cell with vacuum) on one H100 GPU.", "r²SCAN+rVV10 relaxation in a fixed cell, 4 runs (cell with vacuum): from 55 s (48 atoms, 8 k-points, 6 steps) to 1.9 min (64 atoms, 8 k-points, 7 steps) on 16 vCPUs (AMD EPYC), summing to 5.8 min.", "r²SCAN+rVV10 single point with band energies, 3 runs (cell with vacuum): from 2.1 min (40 atoms, 16 k-points, bands at 20 k-points) to 6.0 min (64 atoms, 12 k-points, bands at 17 k-points) on 16 vCPUs (Intel Xeon), summing to 13 min.", "r²SCAN+rVV10 single point with band energies, 2 runs (8 atoms, bands at 1 k-point): 28 s (100 k-points) and 29 s (75 k-points) on 4 vCPUs (Intel Xeon).", "HSE06 single point with band energies, 2 runs (8 atoms, 75 k-points): 35 s (bands at 5 k-points) and 41 s (bands at 2 k-points) on 16 vCPUs (AMD EPYC).", "HSE06 single point (8 atoms, 75 k-points): 67 s on 16 vCPUs (AMD EPYC).", "HSE06 single point, 3 runs (cell with vacuum): from 2.1 min (24 atoms, 9 k-points) to 12 min (48 atoms, 6 k-points) on 16 vCPUs (Intel Xeon), summing to 24 min.", "r²SCAN+rVV10 relaxation in a fixed cell, 2 runs (cell with vacuum): 6 s (24 atoms, 16 k-points, 9 steps) and 7 s (48 atoms, 8 k-points, 7 steps) on one H100 GPU.", "Together these used 22 vCPU-hours and 22 s of an H100.", "These runs were for 7 cuts of its faces together."]}}